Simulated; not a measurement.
{"formula": "KCaP3O9", "space_group": "P-6c2", "property": "barrier to an ion's migration", "of": {"ion": "K", "charge": 1, "mechanism": "interstitial", "path": "the easiest"}, "method": {"name": "r²SCAN in a supercell, on paths from nudged elastic bands in the learned potential PET-MAD", "program": "The DFT code, with UPET 0.3.1 and ASE 3.30 for the paths", "known_error": "For insulators' own interstitials we have compared only four barriers with measurements, and plain r²SCAN was 0.2 to 0.4 eV too low for F in three fluorites, and 0.06 for Ag in AgBr; the highest of those barriers is about 1.0 eV."}, "notes": ["The barrier is the least energy, above the lowest form of one isolated interstitial, at which the hops that were found join into an endless path. The energy to make the interstitial, its binding to other defects, and zero-point motion are left out.", "The supercell has 84 atoms and repeats every 10.4 Å, with the crystal's lattice held. The interstitial is made by adding K⁺, against a uniform background charge, so no polaron goes with it.", "The potential's own figures, the hops' lengths, the neighbours at the saddle and the size corrections come from structures that the learned potential PET-MAD relaxed and DFT didn't. The potential was trained on r²SCAN, and has no notion of charge.", "Each energy has its own size correction, for the strain between the defect and its periodic copies, which the potential finds in a cell of 252 atoms.", "Fixed settings of the search for hops, unless a run says otherwise: BFGS relaxes the defect's forms to 0.015 eV/Å or for 150 steps, whichever comes first. Each hop is first relaxed halfway along, in up to 5 of the roomiest ways past the atoms in between. Only hops that may bear on a barrier, and a few more, get a band, by one of those ways. Another way gets one only if its middle lies below that band's top, so a lower way can be missed. A band starts with 5 to 9 images between its ends, and has springs of 1 eV/Å² and the improved tangent. FIRE moves it to 0.3 eV/Å or for 25 steps, and then, with its top image climbing and looser limits for the others, to 0.04 eV/Å or for 80 steps. A band that passes a resting place is split there. A top image that hasn't settled is then moved on its own, by BFGS. A hop is given up if its ends relax to other places, if over 0.12 eV/Å is left on its top image, or if an atom jumps over 2.2 Å between images. In a larger cell BFGS relaxes each form and saddle to 0.01 eV/Å or for 110 steps, with a saddle kept from moving along its unstable mode, or along its band if none is found. It counts as lost there if its fastest atom's distance to one of its 4 nearest neighbours changes by over 0.3 Å. Any band still running 120 minutes into the search is stopped, and so is any relaxation at 180 minutes.", "Fixed settings of the denser bands in PET-MAD: up to 12 hops that still have no saddle, and may decide the easiest path or the barrier that was asked for, get such bands from two starts, and keep the lower. Those have 7 to 35 images between their ends, whatever number the run has set, and springs of 5 eV/Å². FIRE moves them whole for up to 250 steps, and only then do their top images climb, by BFGS. They are given up 220 minutes into the search, and in this potential the search's other two limits on time are 180 minutes longer than usual.", "Fixed settings of DFT's correction of a hop: it takes up to 10 quasi-Newton steps, which start from the potential's force constants and move no atom over 0.2 Å. They end once the next is predicted to change the energy by under 0.02 eV, or 0.06 after the last that is allowed, and that change is added. A saddle whose first forces reach 0.15 eV/Å (rms) is also tested by a step off it, if any step is left.", "The remaining notes are on the crystal's structure and ground state.", "The gap in r²SCAN is typically 20 to 30% too narrow, by our tests."], "caution": "Some of these results are doubtful; see the notes after them.", "values": {"barrier_eV": 1.09, "path_crosses_the_crystal": "in the ab plane", "hops_calculated_in_DFT": [{"between": "two like interstitial sites", "atoms_move_by_Å": [3.93, 3.93], "saddle_above_the_lowest_form_eV": 1.09}], "neighbours_of_the_ion_that_moves_farthest": {"at_the_limiting_saddle": "6 O at 2.50 to 2.83 Å and 3 P at 3.24 to 3.42 Å", "nearest_other_atom_there": "K at 3.12 Å", "nearest_O_there_had_they_not_moved": "1.90 to 3.20 Å", "nearest_O_when_it_is_on_its_lattice_site": "6 at 2.79 Å"}, "size_correction_in_the_barrier_eV": -0.05, "by_the_learned_potential_alone": {"barrier_eV": 1.14, "energies_along_the_limiting_hop_without_size_correction_eV": [0.0, 0.16, 0.59, 1.02, 1.18, 1.19, 1.19, 1.06, 0.61, 0.17, 0.0], "limiting_hop_bows_by_Å": 0.3}}, "structure": {"cell": {"a": 6.813, "c": 10.429}, "sites": [["K", "2a", 0, 0, 0], ["Ca", "2c", "1/3", "2/3", 0], ["P", "6k", 0.4352, 0.0641, 0.25], ["O", "6k", 0.4402, 0.3016, 0.25], ["O", "12l", 0.0541, 0.3845, 0.1275]], "relaxed_in": "r²SCAN", "starting_structure": "a measured one from the Crystallography Open Database"}, "ground_state": {"method": "r²SCAN", "program": "dft", "energy_above_hull_meV_per_atom": 1, "magnetic_order": "none"}, "notes_on_the_results": {"notes": ["As the potential relaxes it, without DFT, the interstitial is at (0.67, 0.33, 0.00), with 6 O at 2.67 Å, 5 more O at 3.24 Å and 6 P at 3.25 Å.", "For the interstitial and the saddle, DFT's energy is that of a structure which the potential relaxed and DFT didn't, since DFT's forces on it were already small.", "On the potential's interstitial and saddle, r²SCAN found forces of 0.04 eV/Å (rms), for which the change from relaxing, under 0.02 eV, was only estimated.", "Joining hops into one network in all three directions takes 1.44 eV, by a calculation that rests partly on structures which only the potential relaxed.", "In the supercell the potential has 1.19 eV for the saddle that limits its own easiest path, and on the same structures, with no atom moved, a second potential, PET-OMat, has 1.21 eV.", "The search follows a limited number of forms and hops, and can miss a lower path. Of 2 candidate hops, 1 was followed to a saddle."]}, "run_times": {"this_property": ["The learned potential PET-MAD, relaxations and nudged elastic bands for an interstitial's hops, then single points of the smaller cell in PET-OMat (85 atoms, at least 1 path, minima and saddles relaxed again with 253 atoms): 8.5 min on 16 vCPUs (AMD EPYC).", "The learned potential PET-MAD, finite-difference Hessian to precondition DFT's steps, 2 runs (85 atoms): 66 to 67 s each on 4 vCPUs (Intel Xeon).", "r²SCAN single point, 2 runs (85 atoms, 1 k-point, charged cell): 14 to 15 s each on 4 vCPUs (AMD EPYC).", "Together these used 2.5 vCPU-hours."]}}